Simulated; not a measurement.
{"formula": "YZrF7", "space_group": "P2_1", "property": "electric field gradients and quadrupole couplings", "method": {"name": "r²SCAN", "program": "dft", "known_error": "In our tests on 74 crystals, 83 quadrupole couplings of various elements lay typically 10% from the measured ones, and within 25% four times in five, though small ones can be far off."}, "notes": ["The gradients are for atoms at rest. Vzz is the tensor's principal value of largest size. A coupling is the size of eQVzz/h, for the isotope's tabulated quadrupole moment Q (Stone, IAEA, INDC(NDS)-0833, 2021). A site's number counts its element's sites in the structure's order.", "The remaining notes are on the crystal's structure and ground state.", "The gap of a halide in r²SCAN is typically 25 to 35% too narrow, by our tests."], "caution": "Some of these results are doubtful; see the notes after them.", "structure": {"cell": {"a": 6.038, "b": 5.767, "c": 8.218, "beta": 103.09}, "sites": [["Y", "2a", 0.1521, 0, 0.1869], ["Zr", "2a", 0.316, 0.9925, 0.7258], ["F", "2a", 0.0378, 0.2933, 0.0179], ["F", "2a", 0.0686, 0.2314, 0.7087], ["F", "2a", 0.1004, 0.721, 0.7095], ["F", "2a", 0.2657, -0.0017, 0.4759], ["F", "2a", 0.3626, 0.9909, 0.9755], ["F", "2a", 0.4375, 0.2535, 0.265], ["F", "2a", 0.4311, 0.7294, 0.2541]], "relaxed_in": "r²SCAN", "starting_structure": "a calculated one from the Materials Project"}, "values": {"sites": {"Y": {"Vzz_1e21_V_per_m2": 4.55, "asymmetry": 0.49}, "Zr": {"Vzz_1e21_V_per_m2": -2.08, "asymmetry": 0.98, "isotope": "91Zr", "quadrupole_coupling_size_MHz": 8.86, "highest_NQR_line_MHz": 2.35}, "F1": {"Vzz_1e21_V_per_m2": 5.39, "asymmetry": 0.6}, "F2": {"Vzz_1e21_V_per_m2": 5.11, "asymmetry": 0.42}, "F3": {"Vzz_1e21_V_per_m2": 5.43, "asymmetry": 0.27}, "F4": {"Vzz_1e21_V_per_m2": 5.57, "asymmetry": 0.05}, "F5": {"Vzz_1e21_V_per_m2": 4.67, "asymmetry": 0.2}, "F6": {"Vzz_1e21_V_per_m2": 5.62, "asymmetry": 0.11}, "F7": {"Vzz_1e21_V_per_m2": 5.72, "asymmetry": 0.21}}}, "ground_state": {"method": "r²SCAN", "program": "dft", "energy_above_hull_meV_per_atom": 19, "magnetic_order": "none"}, "notes_on_the_results": {"notes": ["Where the asymmetry is near 1, Vzz's sign and axis say little.", "The remaining notes are on the crystal's structure and ground state.", "Another structure of this formula, one built by analogy in space group P2_1/c, lies 5 meV per atom below the crystal."]}, "run_times": {"this_property": ["r²SCAN single point with electric field gradients (18 atoms, 144 k-points): 14 s on 16 vCPUs (AMD EPYC)."]}}